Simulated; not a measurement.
{"formula": "Ag2Nb4O11", "space_group": "R-3c", "property": "spin–orbit splittings at the band edges", "method": {"name": "r²SCAN with spin–orbit coupling", "program": "dft", "known_error": "In our tests on 11 semiconductors with no atom heavier than tellurium, r²SCAN's split-off energies were typically 5% under the measured ones (in Carrier and Wei, arXiv:cond-mat/0403409), while its gaps are usually too narrow, and its spin splittings have had only one test against measurement (Sakano et al., arXiv:1205.3005)."}, "notes": ["The bands, and so the gap, were made self-consistent with spin–orbit coupling, with no atom moved.", "The crystal has an inversion, which with time reversal keeps every level twofold, so no band's spins are split.", "Coordinates of k are in the reciprocal axes of the conventional cell.", "The remaining notes are on the crystal's structure and ground state.", "A measured crystal that otherwise matches it is reported with a distortion to a lower symmetry, which the calculated one lacks.", "r²SCAN puts Cu's and Ag's filled d levels too high, so such a compound's gap is typically 0.8 to 1.5 eV too narrow, and can close."], "structure": {"cell": {"a": 6.218, "c": 36.953}, "sites": [["Ag", "12c", 0, 0, 0.1702], ["Nb", "6b", 0, 0, 0], ["Nb", "18e", 0.3628, 0, 0.25], ["O", "12c", 0, 0, 0.0933], ["O", "18e", 0.7533, 0, 0.25], ["O", "36f", 0.0354, 0.2773, 0.531]], "relaxed_in": "r²SCAN", "starting_structure": "a calculated one from the Materials Project"}, "values": {"r²SCAN_gap_without_the_coupling_eV": 2.5, "r²SCAN_gap_with_the_coupling_eV": 2.46, "valence_top_at": "near k = (0.15, 0.15, 0)", "conduction_bottom_at": "near k = (0, 0.38, 0.25)", "valence_spin_splitting_meV": 0, "valence_spin_splitting_coefficient_α_eV_Å": 0, "conduction_spin_splitting_meV": 0, "conduction_spin_splitting_coefficient_α_eV_Å": 0}, "measured": ["Measured on Ag2Nb4O11 (R3c): band gap 3.1 eV."], "ground_state": {"method": "r²SCAN", "program": "dft", "energy_above_hull_meV_per_atom": 8, "magnetic_order": "none"}, "notes_on_the_results": {"notes": ["Without the coupling, neither edge is a threefold level that lies clear of the other bands, so no split-off energy is given."]}, "run_times": {"this_property": ["r²SCAN+SOC single point with band energies (34 atoms, 32 k-points, with a search for the band edges over many further k-points): 71 s on 16 vCPUs (AMD EPYC)."]}}